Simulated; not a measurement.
{"formula": "BaSrGeSe4", "space_group": "P2_1/m", "property": "lattice thermal conductivity", "of": {"temperature_K": 300}, "method": {"name": "harmonic phonons by finite displacements in r²SCAN+rVV10", "program": "Our DFT code for the forces and phonopy 4.13 for the interpolation, with our own scripts for the force constants and sums", "known_error": "In our tests of r²SCAN, 11 of 136 crystals with a measured structure had an imaginary mode, and in 7 crystals whose lowest mode was at 20i to 73i cm⁻¹, VASP's lay within 9 cm⁻¹ of it."}, "notes": ["The remaining notes are on the crystal's structure and ground state.", "The gap in r²SCAN+rVV10 is typically 20 to 30% too narrow, by our tests."], "caution": "Some of these results are doubtful; see the notes after them.", "structure": {"cell": {"a": 7.034, "b": 7.031, "c": 8.797, "beta": 108.08}, "sites": [["Ba", "2e", 0.235, 0.25, 0.4325], ["Sr", "2e", 0.2676, 0.25, 0.9435], ["Ge", "2e", 0.7165, 0.25, 0.8067], ["Se", "2e", 0.903, 0.25, 0.0779], ["Se", "2e", 0.9062, 0.25, 0.6276], ["Se", "4f", 0.496, 0.5088, 0.7519]], "relaxed_in": "r²SCAN+rVV10", "starting_structure": "a calculated one from the Alexandria database"}, "values": {"conductivity_W_per_m_K": null}, "ground_state": {"method": "r²SCAN+rVV10", "program": "our DFT code", "energy_above_hull_meV_per_atom": 0, "magnetic_order": "none"}, "notes_on_the_results": {"notes": ["No conductivity was calculated, since the Boltzmann equation needs every phonon to be real.", "There are imaginary modes at 4 of the 8 wavevectors that were calculated. The lowest calculated mode is 31i cm⁻¹ at Γ. It has 74% of its kinetic energy on Se and 20% on Sr, and moves the atoms mostly along b. Se moves furthest. So the crystal would distort at 0 K, unless zero-point motion prevents it. Heat can make such a structure stable, which harmonic phonons can't show."]}, "run_times": {"this_property": ["Our DFT code, r²SCAN+rVV10 single point, 110 runs: from 16 s (14 atoms, 96 k-points) to 56 s (28 atoms, 48 k-points) on 16 vCPUs, summing to 65 min.", "Our DFT code, r²SCAN DFPT permittivity and Born charges with their ground state (14 atoms, 36 k-points, 120-point k-mesh for the density and further k-points of its own for the field's response): 2.0 min on 16 vCPUs (AMD EPYC).", "phonopy, phonon spectrum and thermal properties from given force constants (14 atoms): 3 s on 4 vCPUs (AMD EPYC).", "phonopy, phonon density of states from given force constants (14 atoms): 2 s on 4 vCPUs (AMD EPYC).", "Together these used 18 vCPU-hours."]}}